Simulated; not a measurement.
{"formula": "Er5C2Br9", "space_group": "P2_1/c", "property": "relaxed structure and formation energy", "method": {"name": "r²SCAN+rVV10", "program": "our DFT code", "known_error": "On compounds with a large volume per atom in our tests, it missed measured formation enthalpies by 0.06 eV per atom and volumes by 1.7% on average. Its competing phases and elements may have used any of our builds. Put on one zero, their energies agreed within 0.13 meV per atom in nine of ten, but about one magnetic run in fifty ended in another state."}, "notes": ["The hull is built from a list of measured and predicted phases of these elements, in the same method. Most of those were relaxed by a learned potential and then loosely by DFT, which in a few left the potential's cell as it was.", "A label such as Er1 counts that element's sites, in the structure's order.", "Our list of phases has no other structure of this formula, so none was compared.", "Er is calculated as trivalent, with its 4f electrons held in the core, so their moment and levels are left out. Its PAW file is pslibrary's, regenerated with an added f projector that was set by agreement with VASP.", "Holding 4f in the core leaves false steps in formation energy from one lanthanide to the next. The energy above the hull mostly cancels these steps. A frozen 4f shell overstates the lanthanides' contraction. In our r²SCAN tests against measured cells, insulators' volumes were typically 2% too large with Pr or Nd and 1 to 2% too small with Dy to Tm, against 0.5% too large with Y, La or Lu."], "caution": "Some of these results are doubtful; see the notes after them.", "values": {"formation_energy_eV_per_atom": -1.826, "energy_above_hull_meV_per_atom": 0, "band_gap_eV": 0.97, "gap_is_direct": false, "least_direct_gap_eV": 0.99, "density_g_per_cm3": 6.02, "volume_Å3_per_atom": 27.23, "magnetic_order_without_4f_moments": "none", "dimensions_of_bonding": 3, "is_polar": false, "nearest_neighbours_Å": {"C–C": 1.44, "Er–C": 2.17, "Er–Br": 2.68}, "neighbours": {"Er1 and Er4": "1 C at 2.17 Å and 5 Br at 2.70 to 2.96 Å [ErCBr₅ octahedron, angles 80 to 96°]", "Er2 and Er5": "2 C at 2.41 to 2.48 Å and 5 Br at 2.68 to 3.03 Å", "Er3": "4 C at 2.47 to 2.61 Å, 4 Br (2 at 2.83, 1 at 2.90 and 1 at 3.40 Å) and 1 Er at 3.12 Å", "C1 and C2": "1 C at 1.44 Å and 5 Er at 2.17 to 2.61 Å", "Br1": "4 Er (2 at 2.90, 1 at 3.03 and 1 at 3.40 Å)", "Br2, Br4, Br8 and Br9": "2 Er at 2.68 to 2.83 Å (78 to 81° apart)", "Br3, Br5 and Br7": "3 Er at 2.79 to 2.98 Å", "Br6": "3 Er (1 at 2.82, 1 at 2.83 and 1 at 2.90 Å)"}, "lowest_mixture_of_other_formulas": [{"formula": "ErBr3", "space_group": "C2/m", "share_of_atoms": 0.5, "formation_energy_eV_per_atom": -2.126, "structure_is_by_analogy": true}, {"formula": "Er2CBr2", "space_group": "P-3m1", "share_of_atoms": 0.469, "formation_energy_eV_per_atom": -1.593, "structure_is_from": "OQMD"}, {"formula": "C", "share_of_atoms": 0.031}], "energy_above_that_mixture_meV_per_atom": -17}, "measured": ["Measured at an unlisted temperature: a = 9.718 Å, b = 16.234 Å, c = 13.235 Å and β = 121.44° (Uhrlandt et al., Zeitschrift für anorganische und allgemeine Chemie 620, 1532, 1994; COD 1535861). The relaxed volume is 2.2% smaller. In the measured cell, the relaxed fractional coordinates put every atom within 0.09 Å of its measured place.", "Measured: volume 27.84 Å³/atom (diffraction)."], "structure": {"cell": {"a": 9.664, "b": 16.108, "c": 13.1, "beta": 121.3}, "sites": [["Er", "4e", 0.0018, 0.0565, 0.2628], ["Er", "4e", 0.0107, 0.6623, 0.7217], ["Er", "4e", 0.1647, 0.042, 0.0361], ["Er", "4e", 0.2192, 0.6864, 0.5539], ["Er", "4e", 0.3628, 0.5576, 0.8123], ["C", "4e", 0.072, 0.5294, 0.6697], ["C", "4e", 0.129, 0.589, 0.6182], ["Br", "4e", 0.086, 0.1993, 0.1712], ["Br", "4e", 0.0953, 0.0682, 0.6503], ["Br", "4e", 0.1016, 0.6911, 0.1406], ["Br", "4e", 0.2897, 0.1765, 0.9688], ["Br", "4e", 0.3092, 0.6827, 0.94], ["Br", "4e", 0.3116, 0.5676, 0.4429], ["Br", "4e", 0.317, 0.059, 0.4607], ["Br", "4e", 0.4775, 0.0659, 0.2397], ["Br", "4e", 0.484, 0.1821, 0.7457]], "relaxed_in": "r²SCAN+rVV10", "before_relaxation": {"source": "a measured one from the Crystallography Open Database", "space_group": "P2_1/c", "cell": {"a": 9.718, "b": 16.234, "c": 13.235, "beta": 121.44}, "sites": [["Er", "4e", 0.0024, 0.0564, 0.2632], ["Er", "4e", 0.0094, 0.6619, 0.7213], ["Er", "4e", 0.1648, 0.043, 0.0368], ["Er", "4e", 0.2187, 0.6868, 0.5541], ["Er", "4e", 0.3628, 0.5579, 0.8122], ["C", "4e", 0.081, 0.532, 0.674], ["C", "4e", 0.126, 0.591, 0.612], ["Br", "4e", 0.0865, 0.1993, 0.1712], ["Br", "4e", 0.0953, 0.0676, 0.6503], ["Br", "4e", 0.0991, 0.6915, 0.1403], ["Br", "4e", 0.2898, 0.1759, 0.9696], ["Br", "4e", 0.3069, 0.6822, 0.939], ["Br", "4e", 0.3097, 0.5685, 0.4422], ["Br", "4e", 0.3181, 0.0587, 0.4607], ["Br", "4e", 0.477, 0.0655, 0.2389], ["Br", "4e", 0.4858, 0.1824, 0.7459]]}}, "notes_on_the_results": {"notes": ["DFT reaches this structure both by itself and after a learned potential has taken the relaxation's first steps. No distortion of lower symmetry was looked for, except any that an order of spins or orbitals brings, so the crystal may be unstable against one.", "Through its 1 to 4 C and 4 to 5 Br, each Er shares faces with 0 to 3 Er, edges with 4 to 6 Er, and corners with 1 to 2 Er.", "The formation energy is relative to hcp Er (taken without spin, though weak 5d moments would lower that metal by about 20 meV per atom in r²SCAN with 4f frozen), graphite and solid Br₂.", "The relaxed crystal is itself among the listed phases, one from the Materials Project, and the Materials Project or the COD lists a sample in its space group.", "No moments survive from a start with parallel spins.", "The band gap is indirect, from the zone-boundary point k = (0.5, 0, 0) to the zone-boundary point k = (0, 0.5, 0.5). The least direct gap lies at the zone-boundary point k = (0, 0.5, 0.5). Here k is in the reciprocal axes of the conventional cell.", "At its size, the gap in r²SCAN+rVV10 is typically 20 to 40% too narrow, by our tests, and can be under half the real one."]}, "run_times": {"relaxation_and_ground_state": ["The learned potential PET-OMat, first guess at the structure, which DFT may not use (64 atoms): 15 s on 4 vCPUs (AMD EPYC).", "Our DFT code, r²SCAN+rVV10 single point, 2 runs (64 atoms, 6 k-points, spin-polarised): 75 to 77 s each on 4 vCPUs (AMD EPYC 9R45).", "Our DFT code, r²SCAN+rVV10 single point, 3 runs (64 atoms): from 28 s (24 k-points) to 89 s (32 k-points) on 16 vCPUs, summing to 3.3 min.", "Our DFT code, r²SCAN+rVV10 relaxation, 2 runs (64 atoms): 5 s (6 k-points, 5 steps) and 5 s (12 k-points, 6 steps) on one H100 GPU.", "Our DFT code, r²SCAN+rVV10 single point with band energies, 2 runs (64 atoms, 20 k-points): 81 s (bands at 45 k-points) and 89 s (bands at 63 k-points) on 16 vCPUs (AMD EPYC).", "Together these used 1.8 vCPU-hours and 10 s of an H100."]}}